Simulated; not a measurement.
{"formula": "CaAg2InF8", "space_group": "P2/m", "property": "Bader charges", "method": {"name": "r²SCAN, with Bader's analysis of the density", "program": "our DFT code", "known_error": "In our tests on over 100 crystals, our DFT code's and VASP's mean charges of an element differed by 0.01 e in the median, and by about 0.3 e at most, in perchlorates, where our DFT code's match a calculation with all the electrons."}, "notes": ["A Bader charge is not an oxidation state: in a salt it's usually smaller, and in an alloy it also counts how the atoms share the space.", "Our own script averages the atoms' charges, and gives any maximum of the density on a bond between two like atoms of a non-metal or metalloid to those atoms.", "Electrons between the atoms, as in an electride, count as an atom's unless the density has a maximum there.", "The remaining notes are on the crystal's structure and ground state.", "Without a U, r²SCAN can turn an insulating oxide or halide with moments into a metal.", "r²SCAN can give a metal moments that are too large, or that the real one lacks, and can choose the wrong order."], "caution": "The crystal's structure or ground state is in some doubt; see the notes after the results.", "structure": {"cell": {"a": 5.508, "b": 3.916, "c": 7.415, "beta": 92.96}, "sites": [["Ag", "2m", 0.4986, 0, 0.7496], ["Ca", "1b", 0, 0.5, 0], ["In", "1f", 0, 0.5, 0.5], ["F", "2m", 0.2227, 0, 0.5126], ["F", "2m", 0.2465, 0, 0.0111], ["F", "2n", 0.2255, 0.5, 0.7415], ["F", "2n", 0.2329, 0.5, 0.28]], "relaxed_in": "r²SCAN", "starting_structure": "a calculated one from the Alexandria database"}, "values": {"mean_charges_e": {"Ag": 1.08, "Ca": 1.71, "In": 2.21, "F": -0.76}, "mean_basin_volumes_Å3": {"Ag": 16.2, "Ca": 11.6, "In": 11.1, "F": 13.1}}, "ground_state": {"method": "r²SCAN", "program": "our DFT code", "energy_above_hull_meV_per_atom": 42, "magnetic_order": "ferromagnetic", "kind_of_order_is_decided_in_this_method": false}, "notes_on_the_results": {"notes": ["The remaining notes are on the crystal's structure and ground state.", "The crystal's relaxation began in space group P-1 with 12 atoms in the primitive cell, and ended within 0.03 Å of the higher symmetry of space group P2/m.", "The magnetic order is undecided, since the lowest states are too close to rank with confidence.", "The ground state's Fermi level lies about 0.2 eV below a gap of about 2.3 eV, with 1 hole between them for every 12 atoms."]}, "run_times": {"this_property": ["Our DFT code, r²SCAN single point with Bader charges (12 atoms, 640 k-points, spin-polarised): 1.7 min on 16 vCPUs (AMD EPYC)."]}}